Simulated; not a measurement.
{"formula": "Sr3Pd4Sb4", "space_group": "Immm", "property": "orbital make-up of the electronic states", "method": {"name": "r²SCAN+rVV10, with Löwdin's projections of the states", "program": "our DFT code", "known_error": "In our tests on 61 crystals, our DFT code and VASP agreed within 0.05 eV on a centre and 1 point on a share nine times in ten, but another choice of orbitals often changes a share by 10 to 60% of itself, and typically moves a centre by 0.1 eV, or by 0.3 for an early metal's d and 0.7 for a metal's p."}, "notes": ["Our DFT code projects the states on free atoms' orbitals, made orthogonal by Löwdin's method, and our own script averages over energy, so counts and shares are approximate.", "A shell's centre is the mean energy of the middle 80% of its filled states, over all its element's atoms, and its marks are the means around their 10% and 90% points. Its count includes its share of the bonds, so a formally empty shell has one too.", "Energies are from the Fermi level, and states are counted down to −12 eV, or −17 for Sb 5s and Sb 5p. A shell may have gaps between its marks, so its centre is a mean and needn't be a level. Weight in a distant band can pull a mark far out, and the centre too.", "Densities of states are of both spins, and are converged to about 5%, except beside narrow peaks and in dips. Those at the Fermi level are averaged over about 0.1 eV, so beside a steep edge they take in its tail.", "The rest of the states lies in shells that aren't named, such as most elements' outer s, or in no orbital, as between the atoms. Most metals' empty p shells aren't projected on, so their neighbours' counts and shares take in part of that weight.", "The empty d shell of Sr is projected on for the shares, and not for the counts.", "The d shell of Sr is wide enough to take in part of the neighbours' states, so its weight at the Fermi level can be too high.", "These states are calculated without spin–orbit coupling, which would split Sb 5p."], "structure": {"cell": {"a": 4.555, "b": 4.63, "c": 26.251}, "sites": [["Sr", "2a", 0, 0, 0], ["Sr", "4j", 0.5, 0, 0.3487], ["Pd", "4i", 0, 0, 0.2501], ["Pd", "4j", 0.5, 0, 0.0985], ["Sb", "4i", 0, 0, 0.4453], ["Sb", "4j", 0.5, 0, 0.1976]], "relaxed_in": "r²SCAN+rVV10", "starting_structure": "a calculated one from the Alexandria database"}, "values": {"filled_shells": {"Pd 4d": {"electrons_per_atom": 9.5, "centre_eV": -3.12, "lower_mark_eV": -4.6, "upper_mark_eV": -1.6}, "Sb 5s": {"electrons_per_atom": 1.7, "centre_eV": -9.76, "lower_mark_eV": -10.7, "upper_mark_eV": -5.0}, "Sb 5p": {"electrons_per_atom": 3.9, "centre_eV": -2.98, "lower_mark_eV": -5.0, "upper_mark_eV": -0.6}}, "states_at_the_fermi_level_per_eV_per_atom": 0.41, "mean_states_per_eV_per_atom_in_ranges_from_the_fermi_level": {"−1.5 to 0 eV": 0.55, "−0.3 to 0 eV": 0.47, "0 to 0.3 eV": 0.43, "0 to 1.5 eV": 0.32}, "shares_at_the_fermi_level_percent": {"Sb 5p": 43, "Pd 4d": 27, "Sr 4d": 20, "Sb 5s": 3, "the rest": 7}, "states_at_the_fermi_level_per_eV_per_atom_of_its_element": {"Sr 4d": 0.29, "Pd 4d": 0.3, "Sb 5s": 0.034, "Sb 5p": 0.48}}, "ground_state": {"method": "r²SCAN+rVV10", "program": "our DFT code", "energy_above_hull_meV_per_atom": 0, "magnetic_order": "none"}, "notes_on_the_results": {"notes": ["Within 1.5 eV of the Fermi level the density of states, per eV and atom and averaged over about 0.1 eV, is highest (0.76) at −1.10 eV. Within 1.5 eV of the Fermi level it is lowest (0.22) at +0.90 eV."]}, "run_times": {"this_property": ["Our DFT code, r²SCAN+rVV10 single point with density of states, 2 runs (11 atoms, 8×8×8 k-mesh, 15×15×15 k-mesh for the density of states): 89 to 92 s each on 16 vCPUs (AMD EPYC).", "Of these, the runs added for the analysis of the shells (methods run: r²SCAN+rVV10) used 24 vCPU-minutes.", "Of these, the runs added for the analysis of the Fermi level (methods run: r²SCAN+rVV10) used 25 vCPU-minutes.", "A calculation may also rest on runs that weren't added for it."]}}